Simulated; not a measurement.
{"subject": "Diffusion of F along the Σ5 (001) twist boundary of Cu (fcc)", "series": ["Solutes and the host's own atoms diffusing along the Σ5 (001) twist boundary of Cu (fcc), in which the moving element changes", "Diffusion of F along grain boundaries of Cu (fcc), in which the boundary changes", "Diffusion of F along the Σ5 (001) twist boundary of metals, in which the host changes"], "method": "Plane-wave PAW r²SCAN, at a cutoff of 570 eV, with no spin–orbit coupling, zero-point energy, tunnelling or entropy. The periodic cell has 150 sites and one defect, 8.0 Å from its images. Its size is fixed, as are the atoms at its second boundary, 14.6 Å away on one side and 12.8 Å on the other side. The perfect crystal's cell has 108 sites, and meshes that are about as dense. A learned potential proposed the defect's forms and the hops between them, some of several atoms at once, within about 4.5 Å of the boundary. An optimiser of ours then relaxed on r²SCAN's forces the forms that might be lowest, and the forms and saddles of the lowest routes, aiming at 0.03 eV/Å, on 6 k-points and with a Gaussian smearing of 0.25 eV. Those runs had no spin. It passed by those of the host's hops that the potential, corrected by the case's DFT results, put about 0.3 eV or more under their route's top. Hops in which atoms pass from site to site in a ring round the cell were left out. Each relaxed hop was traced from end to end, in steps that move no atom by more than about 1 Å, so a short one may have no points but its ends and its top. No frequencies were calculated. Each energy is a single point on 33 k-points, with a search for lower electronic states, extrapolated from a smearing of 0.15 eV. There the program solves a few k-points and interpolates to the rest, and the search's trials take a coarser mesh. The other methods are such single points on r²SCAN's deciding structures, on 33 k-points, scaled to their own volume of Cu: PBEsol (510 eV, lengths × 0.9964) and RPBE (510 eV, lengths × 1.0269). Lengths, charges and moments are r²SCAN's. A route is a chain of hops that carries F on without end, at least partly along the named direction, and its migration barrier is its highest point over that defect's lowest form. A guest and its vacancy or extra atom travel together, within about half the cell's width, so routes on which they part are left out. Each activation energy counts from the lowest state in its own cell, so where the boundary binds the mover it can have a higher one than the crystal and still carry more. An activation energy adds the cost of forming that defect from the lowest state of F in the same cell, with the host's atoms taken from or given to the perfect crystal.", "known_errors": "In random cases without a gap, a second search, twice as hard and on another potential, changed the easiest direction's value by 0.03 eV on average (2% of the mean value), and by over 0.1 eV in 4 of 32, and the other direction's by 0.02 eV on average (1% of the mean value), and by over 0.1 eV in 3 of 32. In tests, mostly of metals' grain boundaries, a new search in a cell of about twice the area changed the easiest direction's value by 0.15 eV on average (8% of the mean value), and by over 0.1 eV in 7 of 12, and the other direction's by 0.13 eV on average (6% of the mean value), and by over 0.1 eV in 3 of 11. One ordered boundary or interface at 0 K isn't a real one, which is more disordered and has many routes.", "lab_check": "This sort missed its lab check, of activation energies in metals. Differences between guests in one metal were off by 0.41 eV, or 148% of their measured size. Differences between metals' self-diffusion were off by 0.50 eV, or 54% of their measured size. Most guests' measurements are of the triple product, which includes segregation, and were compared with the route's top over the guest in the perfect crystal. The median of three of our higher-energy boundaries stood for a polycrystal. Each was taken in its easiest direction, though a real polycrystal needs the harder ones too.", "clean_boundary": {"method": "r²SCAN", "crystal": "fcc", "sigma": 5, "disorientation_deg": 36.87, "energy_J_m2": 0.824, "excess_volume_A": 0.3, "work_of_separation_J_m2": 2.66, "roomiest_hole_radius_A": 1.87, "roomiest_hole_radius_in_the_bulk_A": 1.79, "repeat_in_coincidence_cells": 1, "found_by": "A search of 11,328 trials on interatomic potentials, ranked by the learned PET-MAD, varied the grains' slide, the boundary's number of atoms and its repeat, at the crystal's composition. r²SCAN relaxed the lowest candidates, and this is the lowest of those that ended soundly, or the simplest that ties with it. Another form lies within 3% of its energy."}, "doubts": ["Some of these results are doubtful; see the notes after them."], "in_the_perfect_crystal": [{"defect": "F on a site", "searched": {"PET-MAD": {"starts": 5, "forms": 1}, "r²SCAN": {"forms": 1}}, "forms": [{"form": "A", "F": {"neighbours_A": {"Cu": [2.23, 2.36, 2.4, 2.41, 2.45, 2.55, 2.61, 2.7, 2.73, 2.75, 2.78, 2.89]}, "next_atom_beyond_those_A": 3.32, "Voronoi_volume_A3": 11.7, "from_the_nearest_Cu_site_A": 0.36, "Bader_charge_e": -0.75}, "over_the_lowest_form_eV": {"r²SCAN": 0.0}}], "lowest_form_over_the_lowest_state_of_F_here_eV": {"r²SCAN": 0.0, "PBEsol": 0.0, "RPBE": 0.0}}, {"defect": "F in place of Cu, with one Cu vacancy", "searched": {"PET-MAD": {"starts": 20, "forms": 7, "paths": 67}, "r²SCAN": {"forms": 2, "paths": 1, "further_tops_looked_at": 2}}, "forms": [{"form": "A", "F": {"neighbours_A": {"Cu": [2.17, 2.17, 2.18, 2.18]}, "next_atom_beyond_those_A": 2.86, "Voronoi_volume_A3": 13.8, "from_the_nearest_Cu_site_A": 1.26, "Bader_charge_e": -0.76}, "emptiest_Cu_site_before_it_was_emptied": {"neighbours_A": {"Cu": [2.53, 2.53, 2.53, 2.53, 2.53, 2.53, 2.53, 2.53, 2.53, 2.53, 2.53, 2.53]}, "next_atom_beyond_those_A": 3.58, "Voronoi_volume_A3": 11.4}, "nearest_atom_to_that_site_now_A": 1.27, "F_to_that_A": 1.27, "over_the_lowest_form_eV": {"r²SCAN": 0.0}}, {"form": "B", "F": {"neighbours_A": {"Cu": [2.22, 2.24, 2.35, 2.46, 2.48, 2.57, 2.65, 2.69, 2.7]}, "next_atom_beyond_those_A": 2.8, "Voronoi_volume_A3": 11.7, "from_the_nearest_Cu_site_A": 0.42, "Bader_charge_e": -0.76}, "emptiest_Cu_site_before_it_was_emptied": {"neighbours_A": {"Cu": [2.53, 2.53, 2.53, 2.53, 2.53, 2.53, 2.53, 2.53, 2.53, 2.53, 2.53, 2.53]}, "next_atom_beyond_those_A": 3.58, "Voronoi_volume_A3": 11.4}, "nearest_atom_to_that_site_now_A": 2.46, "F_to_that_A": 4.62, "over_the_lowest_form_eV": {"r²SCAN": 0.69}}], "lowest_form_over_the_lowest_state_of_F_here_eV": {"r²SCAN": 0.45, "PBEsol": 0.59, "RPBE": 0.4}, "main_hops": [{"hop": 1, "between_forms": ["A", "B"], "atoms_that_move_A": [["Cu", 2.44], ["F", 1.36]], "F_at_the_top": {"neighbours_A": {"Cu": [2.08, 2.16, 2.25, 2.45, 2.47, 2.63]}, "next_atom_beyond_those_A": 2.83, "Voronoi_volume_A3": 12.4, "Bader_charge_e": -0.76}, "top_over_its_two_ends_eV": {"r²SCAN": [1.04, 0.35]}, "top_over_the_lowest_form_eV": {"r²SCAN": 1.04}}], "lowest_route_in_any_direction": {"hops_in_a_repeat": 6, "repeat_A": 2.53, "highest_hop": 1, "migration_barrier_eV": {"r²SCAN": 1.04, "PBEsol": 1.06, "RPBE": 0.91}}}, {"defect": "F as an interstitial", "searched": {"PET-MAD": {"starts": 23, "forms": 2, "paths": 8}, "r²SCAN": {"forms": 2, "paths": 1}}, "forms": [{"form": "A", "F": {"neighbours_A": {"Cu": [2.05, 2.06, 2.06, 2.06, 2.06, 2.06]}, "next_atom_beyond_those_A": 3.12, "Voronoi_volume_A3": 8.6, "Bader_charge_e": -0.8}, "over_the_lowest_form_eV": {"r²SCAN": 0.0}}, {"form": "B", "F": {"neighbours_A": {"Cu": [1.92, 1.92, 1.93, 1.93]}, "next_atom_beyond_those_A": 2.99, "Voronoi_volume_A3": 9.8, "Bader_charge_e": -0.76}, "over_the_lowest_form_eV": {"r²SCAN": 0.01}}], "lowest_form_over_the_lowest_state_of_F_here_eV": {"r²SCAN": 0.9, "PBEsol": 1.0, "RPBE": 0.87}, "main_hops": [{"hop": 1, "between_forms": ["B", "A"], "atoms_that_move_A": [["F", 1.56]], "F_at_the_top": {"neighbours_A": {"Cu": [1.91, 1.92, 1.92]}, "next_atom_beyond_those_A": 2.33, "Voronoi_volume_A3": 9.3, "Bader_charge_e": -0.78}, "top_over_its_two_ends_eV": {"r²SCAN": [0.2, 0.21]}, "top_over_the_lowest_form_eV": {"r²SCAN": 0.21}}], "lowest_route_in_any_direction": {"hops_in_a_repeat": 2, "repeat_A": 2.53, "highest_hop": 1, "migration_barrier_eV": {"r²SCAN": 0.21, "PBEsol": 0.21, "RPBE": 0.16}}}], "at_the_boundary": [{"defect": "F on a site", "searched": {"PET-MAD": {"starts": 36, "forms": 21}, "r²SCAN": {"forms": 9}}, "forms": [{"form": "A", "F": {"height_A": 0.54, "neighbours_A": {"Cu": [2.02, 2.13, 2.24, 2.28]}, "next_atom_beyond_those_A": 2.7, "Voronoi_volume_A3": 12.4, "from_the_nearest_Cu_site_A": 0.69, "Bader_charge_e": -0.76}, "over_the_lowest_form_eV": {"r²SCAN": 0.0}}, {"form": "B", "F": {"height_A": 0.94, "neighbours_A": {"Cu": [2.03, 2.17, 2.33, 2.39, 2.59]}, "next_atom_beyond_those_A": 2.72, "Voronoi_volume_A3": 12.2, "from_the_nearest_Cu_site_A": 0.59, "Bader_charge_e": -0.77}, "over_the_lowest_form_eV": {"r²SCAN": 0.02}}, {"form": "C", "F": {"height_A": 0.96, "neighbours_A": {"Cu": [2.03, 2.16, 2.34, 2.4, 2.59]}, "next_atom_beyond_those_A": 2.72, "Voronoi_volume_A3": 12.2, "from_the_nearest_Cu_site_A": 0.55, "Bader_charge_e": -0.77}, "over_the_lowest_form_eV": {"r²SCAN": 0.03}}], "lowest_form_over_the_lowest_state_of_F_here_eV": {"r²SCAN": 0.0, "PBEsol": 0.0, "RPBE": 0.0}}, {"defect": "F in place of Cu, with one Cu vacancy", "searched": {"PET-MAD": {"starts": 292, "forms": 274, "paths": 1039}, "r²SCAN": {"forms": 40, "paths": 31, "further_tops_looked_at": 56}}, "forms": [{"form": "A", "F": {"height_A": 0.89, "neighbours_A": {"Cu": [2.14, 2.15, 2.27, 2.3]}, "next_atom_beyond_those_A": 2.71, "Voronoi_volume_A3": 13.3, "from_the_nearest_Cu_site_A": 1.21, "Bader_charge_e": -0.77}, "emptiest_Cu_site_before_it_was_emptied": {"height_A": 1.08, "neighbours_A": {"Cu": [2.35, 2.47, 2.47, 2.47, 2.51, 2.51, 2.52, 2.53, 2.6, 2.61]}, "next_atom_beyond_those_A": 3.19, "Voronoi_volume_A3": 12.2}, "nearest_atom_to_that_site_now_A": 1.33, "F_to_that_A": 1.33, "host_atoms_well_off_their_sites": 2, "over_the_lowest_form_eV": {"r²SCAN": 0.0}}, {"form": "B", "F": {"height_A": 0.88, "neighbours_A": {"Cu": [2.14, 2.15, 2.29, 2.29]}, "next_atom_beyond_those_A": 2.72, "Voronoi_volume_A3": 13.3, "from_the_nearest_Cu_site_A": 1.23, "Bader_charge_e": -0.77}, "emptiest_Cu_site_before_it_was_emptied": {"height_A": 1.08, "neighbours_A": {"Cu": [2.35, 2.47, 2.47, 2.47, 2.5, 2.51, 2.52, 2.53, 2.6, 2.61]}, "next_atom_beyond_those_A": 3.19, "Voronoi_volume_A3": 12.2}, "nearest_atom_to_that_site_now_A": 1.32, "F_to_that_A": 1.32, "host_atoms_well_off_their_sites": 2, "over_the_lowest_form_eV": {"r²SCAN": 0.02}}, {"form": "C", "F": {"height_A": 0.9, "neighbours_A": {"Cu": [2.14, 2.15, 2.27, 2.3]}, "next_atom_beyond_those_A": 2.71, "Voronoi_volume_A3": 13.3, "from_the_nearest_Cu_site_A": 1.19, "Bader_charge_e": -0.77}, "emptiest_Cu_site_before_it_was_emptied": {"height_A": 1.08, "neighbours_A": {"Cu": [2.35, 2.47, 2.47, 2.47, 2.51, 2.51, 2.52, 2.53, 2.6, 2.61]}, "next_atom_beyond_those_A": 3.19, "Voronoi_volume_A3": 12.2}, "nearest_atom_to_that_site_now_A": 1.35, "F_to_that_A": 1.35, "host_atoms_well_off_their_sites": 2, "over_the_lowest_form_eV": {"r²SCAN": 0.02}}, {"form": "D", "F": {"height_A": 0.89, "neighbours_A": {"Cu": [2.2, 2.21, 2.26, 2.28, 2.55, 2.56]}, "next_atom_beyond_those_A": 2.87, "Voronoi_volume_A3": 12.7, "from_the_nearest_Cu_site_A": 0.66, "Bader_charge_e": -0.77}, "emptiest_Cu_site_before_it_was_emptied": {"height_A": 1.08, "neighbours_A": {"Cu": [2.35, 2.47, 2.47, 2.47, 2.51, 2.51, 2.52, 2.54, 2.61, 2.61]}, "next_atom_beyond_those_A": 3.16, "Voronoi_volume_A3": 12.2}, "nearest_atom_to_that_site_now_A": 1.33, "F_to_that_A": 5.19, "host_atoms_well_off_their_sites": 2, "over_the_lowest_form_eV": {"r²SCAN": 0.23}}, {"form": "E", "F": {"height_A": 0.15, "neighbours_A": {"Cu": [2.06, 2.11, 2.13]}, "next_atom_beyond_those_A": 2.66, "Voronoi_volume_A3": 13.4, "from_the_nearest_Cu_site_A": 1.2, "Bader_charge_e": -0.76}, "emptiest_Cu_site_before_it_was_emptied": {"height_A": 1.08, "neighbours_A": {"Cu": [2.35, 2.47, 2.47, 2.47, 2.5, 2.51, 2.52, 2.53, 2.6, 2.61]}, "next_atom_beyond_those_A": 3.19, "Voronoi_volume_A3": 12.2}, "nearest_atom_to_that_site_now_A": 1.46, "F_to_that_A": 3.56, "host_atoms_well_off_their_sites": 2, "over_the_lowest_form_eV": {"r²SCAN": 0.28}}, {"form": "F", "F": {"height_A": 0.12, "neighbours_A": {"Cu": [2.07, 2.12, 2.13]}, "next_atom_beyond_those_A": 2.66, "Voronoi_volume_A3": 13.5, "from_the_nearest_Cu_site_A": 1.24, "Bader_charge_e": -0.76}, "emptiest_Cu_site_before_it_was_emptied": {"height_A": 1.07, "neighbours_A": {"Cu": [2.35, 2.47, 2.47, 2.47, 2.51, 2.51, 2.52, 2.54, 2.6, 2.61]}, "next_atom_beyond_those_A": 3.17, "Voronoi_volume_A3": 12.2}, "nearest_atom_to_that_site_now_A": 1.42, "F_to_that_A": 3.53, "host_atoms_well_off_their_sites": 2, "over_the_lowest_form_eV": {"r²SCAN": 0.28}}, {"form": "G", "F": {"height_A": 0.21, "neighbours_A": {"Cu": [1.98, 2.09, 2.13]}, "next_atom_beyond_those_A": 2.52, "Voronoi_volume_A3": 13.3, "from_the_nearest_Cu_site_A": 1.24, "Bader_charge_e": -0.76}, "emptiest_Cu_site_before_it_was_emptied": {"height_A": 1.08, "neighbours_A": {"Cu": [2.35, 2.47, 2.47, 2.47, 2.51, 2.51, 2.52, 2.54, 2.61, 2.61]}, "next_atom_beyond_those_A": 3.16, "Voronoi_volume_A3": 12.2}, "nearest_atom_to_that_site_now_A": 1.45, "F_to_that_A": 1.98, "host_atoms_well_off_their_sites": 3, "over_the_lowest_form_eV": {"r²SCAN": 0.29}}, {"form": "H", "F": {"height_A": 0.48, "neighbours_A": {"Cu": [2.0, 2.11, 2.16, 2.27]}, "next_atom_beyond_those_A": 2.63, "Voronoi_volume_A3": 12.3, "from_the_nearest_Cu_site_A": 0.8, "Bader_charge_e": -0.76}, "emptiest_Cu_site_before_it_was_emptied": {"height_A": 1.08, "neighbours_A": {"Cu": [2.35, 2.47, 2.47, 2.47, 2.5, 2.51, 2.52, 2.53, 2.61, 2.61]}, "next_atom_beyond_those_A": 3.19, "Voronoi_volume_A3": 12.2}, "nearest_atom_to_that_site_now_A": 1.36, "F_to_that_A": 3.37, "host_atoms_well_off_their_sites": 1, "over_the_lowest_form_eV": {"r²SCAN": 0.31}}, {"form": "I", "F": {"height_A": 0.51, "neighbours_A": {"Cu": [2.01, 2.15, 2.2, 2.21]}, "next_atom_beyond_those_A": 2.56, "Voronoi_volume_A3": 12.1, "from_the_nearest_Cu_site_A": 0.95, "Bader_charge_e": -0.77}, "emptiest_Cu_site_before_it_was_emptied": {"height_A": 1.08, "neighbours_A": {"Cu": [2.35, 2.47, 2.47, 2.47, 2.51, 2.51, 2.52, 2.53, 2.6, 2.61]}, "next_atom_beyond_those_A": 3.19, "Voronoi_volume_A3": 12.2}, "nearest_atom_to_that_site_now_A": 1.55, "F_to_that_A": 4.67, "host_atoms_well_off_their_sites": 1, "over_the_lowest_form_eV": {"r²SCAN": 0.42}}], "lowest_form_over_the_lowest_state_of_F_here_eV": {"r²SCAN": 0.23, "PBEsol": 0.3, "RPBE": 0.18}, "main_hops": [{"hop": 1, "between_forms": ["one that isn't listed", "one that isn't listed"], "atoms_that_move_A": [["Cu", 1.9], ["F", 1.35], ["Cu", 1.14], ["Cu", 1.03]], "F_at_the_top": {"height_A": 0.88, "neighbours_A": {"Cu": [2.14, 2.21, 2.24, 2.3, 2.52]}, "next_atom_beyond_those_A": 3.04, "Voronoi_volume_A3": 13.5, "Bader_charge_e": -0.77}, "top_over_the_lowest_form_eV": {"r²SCAN": 0.54}}, {"hop": 2, "between_forms": ["one that isn't listed", "one that isn't listed"], "atoms_that_move_A": [["Cu", 1.96], ["Cu", 1.32], ["Cu", 1.17], ["Cu", 1.02]], "Cu_at_the_top": {"height_A": 0.02, "neighbours_A": {"Cu": [2.49, 2.51, 2.54, 2.54, 2.56, 2.62, 2.65, 2.68]}, "next_atom_beyond_those_A": 3.13, "Voronoi_volume_A3": 14.4, "Bader_charge_e": 0.08}, "top_over_the_lowest_form_eV": {"r²SCAN": 0.56}}, {"hop": 3, "between_forms": ["H", "F"], "atoms_that_move_A": [["Cu", 2.29], ["Cu", 1.36], ["F", 1.3], ["Cu", 1.25]], "F_at_the_top": {"height_A": 0.25, "neighbours_A": {"Cu": [2.03, 2.13, 2.16, 2.29]}, "next_atom_beyond_those_A": 2.76, "Voronoi_volume_A3": 12.9, "Bader_charge_e": -0.76}, "top_over_its_two_ends_eV": {"r²SCAN": [0.26, 0.28]}, "top_over_the_lowest_form_eV": {"r²SCAN": 0.57}}, {"hop": 4, "between_forms": ["E", "I"], "atoms_that_move_A": [["Cu", 2.14], ["Cu", 2.05], ["Cu", 1.04], ["Cu", 1.02]], "Cu_at_the_top": {"height_A": 0.91, "neighbours_A": {"Cu": [2.32, 2.33, 2.43, 2.45, 2.45, 2.56, 2.57, 2.63]}, "next_atom_beyond_those_A": 3.06, "Voronoi_volume_A3": 12.5, "Bader_charge_e": 0.01}, "top_over_its_two_ends_eV": {"r²SCAN": [0.29, 0.15]}, "top_over_the_lowest_form_eV": {"r²SCAN": 0.57}}, {"hop": 5, "between_forms": ["D", "G"], "atoms_that_move_A": [["Cu", 2.08], ["Cu", 1.4], ["Cu", 1.31], ["Cu", 1.24], ["F", 1.09], ["Cu", 1.0]], "F_at_the_top": {"height_A": 0.9, "neighbours_A": {"Cu": [2.03, 2.18, 2.33, 2.4, 2.56]}, "next_atom_beyond_those_A": 2.74, "Voronoi_volume_A3": 11.9, "Bader_charge_e": -0.77}, "top_over_its_two_ends_eV": {"r²SCAN": [0.35, 0.29]}, "top_over_the_lowest_form_eV": {"r²SCAN": 0.58}}], "lowest_route_along_[310]": {"highest_hop": 5, "migration_barrier_eV": {"r²SCAN": 0.58, "PBEsol": 0.57, "RPBE": 0.49}}, "lowest_route_along_[-130]": {"highest_hop": 4, "migration_barrier_eV": {"r²SCAN": 0.57, "PBEsol": 0.57, "RPBE": 0.49}}}, {"defect": "F as an interstitial", "searched": {"PET-MAD": {"starts": 138, "forms": 38, "paths": 105}, "r²SCAN": {"forms": 8, "paths": 6, "further_tops_looked_at": 22}}, "forms": [{"form": "A", "F": {"height_A": 1.14, "neighbours_A": {"Cu": [2.07, 2.08, 2.2, 2.27, 2.29, 2.49]}, "next_atom_beyond_those_A": 2.92, "Voronoi_volume_A3": 10.9, "Bader_charge_e": -0.78}, "host_atoms_well_off_their_sites": 2, "over_the_lowest_form_eV": {"r²SCAN": 0.0}}, {"form": "B", "F": {"height_A": 1.17, "neighbours_A": {"Cu": [2.07, 2.08, 2.2, 2.23, 2.31, 2.51]}, "next_atom_beyond_those_A": 2.89, "Voronoi_volume_A3": 10.9, "Bader_charge_e": -0.77}, "host_atoms_well_off_their_sites": 2, "over_the_lowest_form_eV": {"r²SCAN": 0.01}}, {"form": "C", "F": {"height_A": 1.13, "neighbours_A": {"Cu": [2.07, 2.08, 2.21, 2.27, 2.28, 2.47]}, "next_atom_beyond_those_A": 2.9, "Voronoi_volume_A3": 10.9, "Bader_charge_e": -0.78}, "host_atoms_well_off_their_sites": 2, "over_the_lowest_form_eV": {"r²SCAN": 0.01}}, {"form": "D", "F": {"height_A": 1.14, "neighbours_A": {"Cu": [2.07, 2.07, 2.2, 2.28, 2.28, 2.49]}, "next_atom_beyond_those_A": 2.92, "Voronoi_volume_A3": 10.9, "Bader_charge_e": -0.77}, "host_atoms_well_off_their_sites": 2, "over_the_lowest_form_eV": {"r²SCAN": 0.01}}, {"form": "E", "F": {"height_A": 1.14, "neighbours_A": {"Cu": [2.08, 2.08, 2.2, 2.27, 2.29, 2.48]}, "next_atom_beyond_those_A": 2.9, "Voronoi_volume_A3": 10.9, "Bader_charge_e": -0.78}, "host_atoms_well_off_their_sites": 2, "over_the_lowest_form_eV": {"r²SCAN": 0.01}}, {"form": "F", "F": {"height_A": 1.15, "neighbours_A": {"Cu": [2.07, 2.08, 2.22, 2.26, 2.28, 2.5]}, "next_atom_beyond_those_A": 2.89, "Voronoi_volume_A3": 10.9, "Bader_charge_e": -0.78}, "host_atoms_well_off_their_sites": 2, "over_the_lowest_form_eV": {"r²SCAN": 0.01}}], "lowest_form_over_the_lowest_state_of_F_here_eV": {"r²SCAN": 0.09, "PBEsol": 0.1, "RPBE": 0.12}, "main_hops": [{"hop": 1, "between_forms": ["C", "F"], "atoms_that_move_A": [["F", 2.43], ["Cu", 1.22], ["Cu", 1.22], ["Cu", 0.92], ["Cu", 0.9]], "F_at_the_top": {"height_A": 0.06, "neighbours_A": {"Cu": [2.04, 2.04, 2.09, 2.1]}, "next_atom_beyond_those_A": 2.4, "Voronoi_volume_A3": 10.1, "Bader_charge_e": -0.78}, "top_over_its_two_ends_eV": {"r²SCAN": [0.35, 0.34]}, "top_over_the_lowest_form_eV": {"r²SCAN": 0.36}}, {"hop": 2, "between_forms": ["D", "F"], "atoms_that_move_A": [["F", 2.3], ["Cu", 1.34], ["Cu", 1.29], ["Cu", 1.05], ["Cu", 0.99]], "F_at_the_top": {"height_A": 0.52, "neighbours_A": {"Cu": [2.01, 2.06, 2.11, 2.26, 2.36, 2.4, 2.44]}, "next_atom_beyond_those_A": 2.96, "Voronoi_volume_A3": 10.2, "Bader_charge_e": -0.78}, "top_over_its_two_ends_eV": {"r²SCAN": [0.34, 0.34]}, "top_over_the_lowest_form_eV": {"r²SCAN": 0.36}}, {"hop": 3, "between_forms": ["A", "D"], "atoms_that_move_A": [["F", 3.64], ["Cu", 1.22], ["Cu", 1.19], ["Cu", 0.98], ["Cu", 0.92]], "F_at_the_top": {"height_A": 0.5, "neighbours_A": {"Cu": [2.01, 2.05, 2.1, 2.25, 2.37, 2.41, 2.46]}, "next_atom_beyond_those_A": 2.96, "Voronoi_volume_A3": 10.2, "Bader_charge_e": -0.78}, "top_over_its_two_ends_eV": {"r²SCAN": [0.36, 0.35]}, "top_over_the_lowest_form_eV": {"r²SCAN": 0.36}}, {"hop": 4, "between_forms": ["C", "E"], "atoms_that_move_A": [["F", 2.34], ["Cu", 1.36], ["Cu", 1.29], ["Cu", 1.06], ["Cu", 1.03]], "F_at_the_top": {"height_A": 0.51, "neighbours_A": {"Cu": [2.01, 2.07, 2.12, 2.24, 2.35, 2.4, 2.44]}, "next_atom_beyond_those_A": 2.99, "Voronoi_volume_A3": 10.2, "Bader_charge_e": -0.78}, "top_over_its_two_ends_eV": {"r²SCAN": [0.36, 0.35]}, "top_over_the_lowest_form_eV": {"r²SCAN": 0.36}}], "lowest_route_along_[310]": {"hops_in_a_repeat": 5, "repeat_A": {"[310]": 5.65, "[-130]": 5.65}, "highest_hop": 4, "migration_barrier_eV": {"r²SCAN": 0.36, "PBEsol": 0.36, "RPBE": 0.33}}, "lowest_route_along_[-130]": {"hops_in_a_repeat": 5, "repeat_A": {"[310]": 5.65, "[-130]": 5.65}, "highest_hop": 4, "migration_barrier_eV": {"r²SCAN": 0.36, "PBEsol": 0.36, "RPBE": 0.33}}}], "result": {"in the perfect crystal": {"carried_in_r²SCAN_by": "F as an interstitial", "activation_energy_eV": {"r²SCAN": 1.11, "PBEsol": 1.21, "RPBE": 1.04}}, "along [310]": {"carried_in_r²SCAN_by": "F as an interstitial", "activation_energy_eV": {"r²SCAN": 0.46, "PBEsol": 0.46, "RPBE": 0.45}}, "along [-130]": {"carried_in_r²SCAN_by": "F as an interstitial", "activation_energy_eV": {"r²SCAN": 0.46, "PBEsol": 0.46, "RPBE": 0.45}}, "segregation_energy_eV_negative_if_bound": {"r²SCAN": -0.77, "PBEsol": -0.7, "RPBE": -0.65}, "easiest_top_over_the_lowest_state_in_the_perfect_crystal_eV": {"r²SCAN": -0.31, "PBEsol": -0.24, "RPBE": -0.2}, "easiest_direction_less_the_perfect_crystal_eV": {"r²SCAN": -0.65, "PBEsol": -0.75, "RPBE": -0.58}, "agreement": "The methods agree on the sign. In r²SCAN, PBEsol and RPBE the activation energy is lower along the boundary. They span 0.17 eV, or 23% of the largest.", "with_the_segregation_energy_counted": {"about": "That difference plus the segregation energy is the change in the activation energy of the flux of F, while it's dilute and in equilibrium with the perfect crystal. A strongly bound one soon fills its sites, and then gains less.", "easiest_direction_less_the_perfect_crystal_eV": {"r²SCAN": -1.42, "PBEsol": -1.45, "RPBE": -1.24}, "agreement": "The methods agree on the sign. In r²SCAN, PBEsol and RPBE that flux has a lower activation energy along the boundary. They span 0.21 eV, or 14% of the largest."}, "log10_rates": {"about": "The common logarithm of (kT/h) exp(−E/kT), per second, with that activation energy as E. The prefactor is assumed, and entropies and correlation are left out, so it may be off by a few powers of ten.", "at_100_C": {"easiest direction": {"r²SCAN": 6.7, "PBEsol": 6.7, "RPBE": 6.8, "spread": 0.1}, "perfect crystal": {"r²SCAN": -2.1, "PBEsol": -3.5, "RPBE": -1.2, "spread": 2.3}}, "at_400_C": {"easiest direction": {"r²SCAN": 9.7, "PBEsol": 9.7, "RPBE": 9.8, "spread": 0.1}, "perfect crystal": {"r²SCAN": 4.8, "PBEsol": 4.1, "RPBE": 5.4, "spread": 1.3}}}}, "structures": {"of": "F as an interstitial, at the boundary, relaxed in r²SCAN", "cell_A": [[5.6536, 5.6536, 0.0], [-5.6536, 5.6536, 0.0], [-2.8221, -0.5261, 27.4167]], "boundary_at_z_A": 13.71, "symbols": "Cu Cu Cu Cu Cu Cu Cu Cu Cu Cu Cu Cu Cu Cu Cu Cu Cu Cu Cu Cu Cu Cu Cu Cu Cu Cu Cu Cu Cu Cu Cu Cu Cu Cu Cu Cu Cu Cu Cu Cu Cu Cu Cu Cu Cu Cu Cu Cu Cu Cu Cu Cu Cu Cu Cu Cu Cu Cu Cu Cu Cu Cu Cu Cu Cu Cu Cu Cu Cu Cu Cu Cu Cu Cu Cu Cu Cu Cu Cu Cu Cu Cu Cu Cu Cu Cu Cu Cu Cu Cu Cu Cu Cu Cu Cu Cu Cu Cu Cu Cu Cu Cu Cu Cu Cu Cu Cu Cu Cu Cu Cu Cu Cu Cu Cu Cu Cu Cu Cu Cu Cu Cu Cu Cu Cu Cu Cu Cu Cu Cu Cu Cu Cu Cu Cu Cu Cu Cu Cu Cu Cu Cu Cu Cu Cu Cu Cu Cu Cu Cu F", "lowest_form_A": [[1.96, 0.35, 0.18], [5.44, 4.82, 0.18], [0.78, 2.52, 0.18], [4.26, 1.34, 0.19], [-1.39, 2.63, 25.44], [-0.22, 4.8, 25.44], [0.78, 1.45, 25.44], [1.96, 3.62, 25.45], [-2.54, 0.31, 25.66], [0.28, 3.14, 27.38], [1.96, 6.0, 0.18], [5.44, 10.48, 0.18], [0.78, 8.18, 0.18], [4.26, 7.0, 0.19], [-1.39, 8.29, 25.44], [-0.22, 10.46, 25.44], [0.78, 7.11, 25.44], [1.96, 9.28, 25.45], [-2.54, 5.96, 25.66], [0.28, 8.8, 27.38], [1.44, 4.23, 1.91], [2.56, 2.0, 1.92], [3.67, 5.34, 1.91], [4.78, 3.12, 1.92], [0.29, 0.85, 1.98], [-0.28, 4.8, 3.71], [4.24, 1.41, 3.71], [0.85, 2.55, 3.71], [1.99, 0.28, 3.71], [3.11, 3.68, 3.72], [0.29, 0.85, 5.49], [2.55, 1.98, 5.5], [4.82, 3.11, 5.49], [1.42, 4.24, 5.5], [3.69, 5.37, 5.5], [4.26, 1.42, 7.28], [1.98, 0.28, 7.28], [0.85, 2.54, 7.28], [3.13, 3.68, 7.28], [-0.28, 4.81, 7.29], [2.57, 1.98, 9.05], [3.71, 5.35, 9.09], [1.43, 4.22, 9.04], [-0.86, 3.12, 9.04], [0.29, 0.82, 9.09], [-0.28, 4.81, 10.78], [3.09, 3.6, 10.85], [0.84, 2.54, 10.83], [2.02, 0.38, 10.87], [4.31, 1.49, 10.93], [1.3, 4.14, 12.6], [-0.88, 3.2, 12.61], [0.15, 0.96, 12.62], [3.67, 4.24, 13.12], [2.54, 1.95, 12.86], [-0.29, 4.83, 14.6], [0.85, 1.48, 14.82], [1.97, 3.68, 14.84], [3.02, 0.28, 14.8], [-1.43, 2.55, 14.84], [1.39, -0.26, 16.6], [0.26, 3.15, 16.57], [-0.85, 0.86, 16.57], [3.67, 4.27, 16.55], [2.53, 1.99, 16.61], [3.1, 0.3, 18.37], [0.83, 1.44, 18.37], [1.97, 3.7, 18.36], [-1.42, 2.56, 18.37], [-0.29, 4.82, 18.37], [2.53, 2.0, 20.14], [-1.99, 4.26, 20.14], [1.4, -0.27, 20.14], [-0.86, 0.87, 20.14], [0.27, 3.13, 20.15], [3.1, 0.3, 21.91], [1.98, 3.69, 21.92], [0.84, 1.42, 21.92], [-1.43, 2.56, 21.92], [-0.29, 4.83, 21.93], [0.28, 3.13, 23.65], [-0.88, 0.86, 23.72], [-1.99, 4.28, 23.72], [1.44, -0.26, 23.72], [2.55, 1.97, 23.72], [1.44, 9.88, 1.91], [2.56, 7.66, 1.92], [3.67, 11.0, 1.91], [4.78, 8.77, 1.92], [0.29, 6.5, 1.98], [-0.28, 10.45, 3.71], [4.24, 7.07, 3.71], [0.86, 8.2, 3.71], [1.99, 5.94, 3.72], [3.12, 9.33, 3.72], [0.29, 6.5, 5.49], [2.55, 7.63, 5.5], [4.81, 8.76, 5.5], [1.42, 9.9, 5.49], [3.68, 11.03, 5.5], [4.26, 7.06, 7.28], [2.0, 5.94, 7.28], [0.86, 8.21, 7.28], [3.11, 9.34, 7.28], [-0.27, 10.46, 7.28], [2.56, 7.63, 9.05], [3.68, 11.06, 9.07], [1.42, 9.91, 9.09], [-0.82, 8.77, 9.09], [0.29, 6.52, 9.06], [-0.25, 10.38, 10.98], [3.09, 9.39, 10.89], [0.94, 8.16, 10.84], [1.98, 5.87, 10.79], [4.24, 7.14, 10.78], [1.59, 10.4, 12.85], [-0.02, 8.66, 12.98], [0.38, 6.36, 12.61], [3.84, 11.08, 12.62], [2.4, 8.02, 12.93], [-0.23, 10.52, 14.73], [0.82, 7.11, 14.83], [1.98, 9.31, 14.92], [3.06, 5.98, 14.83], [-1.49, 8.15, 14.8], [1.37, 5.38, 16.56], [0.23, 8.78, 16.59], [-0.88, 6.49, 16.55], [3.69, 9.92, 16.58], [2.53, 7.63, 16.62], [3.1, 5.94, 18.36], [0.82, 7.08, 18.36], [1.96, 9.34, 18.35], [-1.43, 8.22, 18.36], [-0.3, 10.48, 18.37], [2.53, 7.65, 20.13], [-1.99, 9.91, 20.14], [1.4, 5.39, 20.14], [-0.86, 6.52, 20.14], [0.27, 8.78, 20.15], [3.1, 5.96, 21.91], [1.98, 9.35, 21.92], [0.84, 7.08, 21.92], [-1.43, 8.22, 21.92], [-0.29, 10.48, 21.92], [0.28, 8.78, 23.65], [-0.88, 6.51, 23.72], [-1.99, 9.94, 23.72], [1.44, 5.4, 23.72], [2.55, 7.63, 23.72], [-2.3, 0.56, 12.56]], "top_of_the_easiest_route_A": [[1.96, 0.35, 0.18], [5.44, 4.82, 0.18], [0.78, 2.52, 0.18], [4.26, 1.34, 0.19], [-1.39, 2.63, 25.44], [-0.22, 4.8, 25.44], [0.78, 1.45, 25.44], [1.96, 3.62, 25.45], [-2.54, 0.31, 25.66], [0.28, 3.14, 27.38], [1.96, 6.0, 0.18], [5.44, 10.48, 0.18], [0.78, 8.18, 0.18], [4.26, 7.0, 0.19], [-1.39, 8.29, 25.44], [-0.22, 10.46, 25.44], [0.78, 7.11, 25.44], [1.96, 9.28, 25.45], [-2.54, 5.96, 25.66], [0.28, 8.8, 27.38], [1.44, 4.24, 1.91], [2.56, 2.01, 1.91], [3.67, 5.36, 1.91], [4.78, 3.13, 1.91], [0.29, 0.86, 1.98], [-0.27, 4.82, 3.71], [4.24, 1.44, 3.71], [0.86, 2.57, 3.71], [2.0, 0.3, 3.71], [3.12, 3.7, 3.72], [0.3, 0.88, 5.49], [2.56, 2.01, 5.5], [4.82, 3.14, 5.49], [1.43, 4.28, 5.49], [3.69, 5.41, 5.49], [4.26, 1.46, 7.28], [2.0, 0.33, 7.28], [0.87, 2.59, 7.27], [3.13, 3.72, 7.27], [-0.26, 4.86, 7.28], [2.56, 2.04, 9.05], [3.68, 5.45, 9.05], [1.44, 4.3, 9.07], [-0.81, 3.16, 9.06], [0.31, 0.91, 9.04], [-0.22, 4.85, 10.84], [3.13, 3.78, 10.8], [0.93, 2.57, 10.88], [2.02, 0.3, 10.79], [4.21, 1.51, 10.85], [1.26, 4.77, 12.83], [-0.65, 3.11, 12.67], [0.22, 0.82, 12.61], [3.72, 5.54, 12.57], [2.51, 1.5, 12.81], [-0.38, 4.79, 14.7], [0.82, 1.44, 14.83], [1.85, 3.67, 14.99], [3.0, 0.2, 14.83], [-1.47, 2.48, 14.81], [1.36, -0.32, 16.58], [0.2, 3.08, 16.61], [-0.87, 0.8, 16.58], [3.69, 4.2, 16.54], [2.53, 1.94, 16.59], [3.08, 0.26, 18.37], [0.82, 1.39, 18.37], [1.96, 3.65, 18.36], [-1.44, 2.52, 18.39], [-0.31, 4.78, 18.39], [2.53, 1.97, 20.14], [-2.0, 4.23, 20.15], [1.39, -0.29, 20.15], [-0.86, 0.83, 20.15], [0.27, 3.1, 20.15], [3.1, 0.28, 21.92], [1.98, 3.67, 21.93], [0.84, 1.4, 21.93], [-1.43, 2.54, 21.93], [-0.29, 4.81, 21.92], [0.28, 3.12, 23.66], [-0.88, 0.85, 23.72], [-1.99, 4.27, 23.72], [1.43, -0.26, 23.72], [2.55, 1.96, 23.72], [1.44, 9.9, 1.91], [2.56, 7.67, 1.91], [3.67, 11.01, 1.91], [4.78, 8.78, 1.91], [0.29, 6.51, 1.98], [-0.27, 10.47, 3.71], [4.24, 7.09, 3.71], [0.86, 8.23, 3.71], [2.0, 5.96, 3.71], [3.12, 9.35, 3.72], [0.3, 6.54, 5.48], [2.56, 7.67, 5.49], [4.82, 8.8, 5.49], [1.43, 9.93, 5.5], [3.69, 11.06, 5.49], [4.26, 7.12, 7.27], [1.99, 5.99, 7.27], [0.86, 8.24, 7.27], [3.14, 9.37, 7.27], [-0.27, 10.5, 7.28], [2.56, 7.7, 9.05], [3.72, 11.06, 9.06], [1.45, 9.93, 9.04], [-0.83, 8.82, 9.06], [0.3, 6.57, 9.07], [-0.26, 10.54, 10.78], [3.15, 9.34, 10.88], [0.9, 8.3, 10.87], [1.99, 6.07, 10.88], [4.26, 7.16, 10.84], [1.54, 10.1, 12.68], [-0.62, 9.03, 12.64], [0.06, 6.75, 12.66], [3.86, 10.86, 12.67], [2.51, 7.7, 12.86], [-0.27, 10.48, 14.64], [0.9, 7.01, 14.84], [1.97, 9.24, 14.84], [3.06, 5.94, 14.84], [-1.35, 8.02, 14.79], [1.37, 5.35, 16.63], [0.25, 8.74, 16.56], [-0.87, 6.44, 16.58], [3.64, 9.86, 16.59], [2.53, 7.6, 16.64], [3.1, 5.9, 18.37], [0.82, 7.05, 18.37], [1.95, 9.31, 18.38], [-1.43, 8.18, 18.36], [-0.31, 10.43, 18.37], [2.52, 7.62, 20.14], [-1.99, 9.88, 20.15], [1.4, 5.35, 20.14], [-0.87, 6.49, 20.15], [0.26, 8.75, 20.16], [3.1, 5.93, 21.92], [1.98, 9.33, 21.93], [0.84, 7.06, 21.93], [-1.43, 8.2, 21.93], [-0.3, 10.46, 21.93], [0.28, 8.77, 23.66], [-0.88, 6.5, 23.72], [-2.0, 9.93, 23.72], [1.43, 5.39, 23.72], [2.55, 7.62, 23.72], [2.86, 3.44, 13.2]]}, "notes_on_the_results": {"doubts": ["For F in place of Cu, with one Cu vacancy, at the boundary: at its highest point in either direction the two sides have sheared by 0.4 Å, which one defect couldn't do to a wide boundary, so that barrier may depend on the cell's width.", "For F in place of Cu, with one Cu vacancy, at the boundary: its highest hop along [310] moves 6 atoms at once, by 8.1 Å in all, in a cell only 8.0 Å wide, so its barrier may depend on that width.", "For F in place of Cu, with one Cu vacancy, at the boundary: its highest hop along [-130] moves 4 atoms at once, by 6.2 Å in all, in a cell only 8.0 Å wide, so its barrier may depend on that width.", "For F as an interstitial, at the boundary: its highest hop along [310] moves 5 atoms at once, by 7.1 Å in all, in a cell only 8.0 Å wide, so its barrier may depend on that width.", "For F as an interstitial, at the boundary: its highest hop along [-130] moves 5 atoms at once, by 7.1 Å in all, in a cell only 8.0 Å wide, so its barrier may depend on that width."]}, "run_times": ["search for forms and paths on the learned potential PET-MAD, 30 runs (107 to 151 atoms): 2 to 386 s each on 8 vCPUs (AMD EPYC, Intel Xeon).", "search for forms and paths on the learned potential PET-MAD, 2 runs (149 to 151 atoms): 1,820 to 8,649 s each on 16 vCPUs (AMD EPYC).", "force constants on the learned potential PET-MAD, from which DFT's optimiser starts, 40 runs (149 to 151 atoms): 61 to 233 s each on 8 vCPUs (AMD EPYC, Intel Xeon).", "r²SCAN relaxations of forms, paths and saddles in the DFT code, 53 runs (149 to 151 atoms): 13 to 273 s each on one H100.", "r²SCAN single point, with a search for lower electronic states, in the DFT code, 35 runs (107 to 151 atoms): 37 to 72 s each on one H100.", "PBEsol stresses of the perfect crystal, for its lattice, in the DFT code (1 atoms): 4 s on 16 vCPUs (AMD EPYC).", "PBEsol single point, with a search for lower electronic states, in the DFT code, 17 runs (107 to 151 atoms): 23 to 52 s each on one H100.", "RPBE stresses of the perfect crystal, for its lattice, in the DFT code (1 atoms): 5 s on 16 vCPUs (AMD EPYC).", "RPBE single point, with a search for lower electronic states, in the DFT code, 17 runs (107 to 151 atoms): 25 to 43 s each on one H100.", "PBEsol single point, with a search for lower electronic states, in the DFT code, 2 runs (108 to 150 atoms): 281 to 699 s each on 16 vCPUs (AMD EPYC).", "RPBE single point, with a search for lower electronic states, in the DFT code, 2 runs (108 to 150 atoms): 298 to 679 s each on 16 vCPUs (AMD EPYC).", "r²SCAN relaxations of forms, paths and saddles in the DFT code, 7 runs (107 to 109 atoms): 217 to 659 s each on 8 vCPUs (AMD EPYC 9755, Intel Xeon).", "r²SCAN single point, with a search for lower electronic states, in the DFT code (108 atoms): 474 s on 16 vCPUs (AMD EPYC)."]}